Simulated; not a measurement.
{"formula": "Sr3P14", "space_group": "P2_1/c", "property": "point defect", "of": {"defect": "Si on P's site", "site": ["P", "4e", 0.3796, 0.7079, 0.7287]}, "method": {"name": "DD-RSH-CAM supercell at one k-point, with the atoms held where r²SCAN left them after a search in PBEsol, and corrected for its size", "program": "VASP 6.6.1, with our DFT code for the band gap and the permittivities, and pydefect 0.10.1 for the correction", "known_error": "Four deep acceptors' levels were 0.4 to 1.2 eV deeper than measured."}, "notes": ["Only the nearest neighbours are listed, so longer bonds may be left out.", "The remaining notes are on the crystal's structure and ground state.", "The gap in r²SCAN is typically 20 to 30% too narrow, by our tests."], "structure": {"cell": {"a": 6.386, "b": 12.804, "c": 11.782, "beta": 122.72}, "sites": [["Sr", "2a", 0, 0, 0], ["Sr", "4e", 0.1954, 0.1578, 0.3872], ["P", "4e", 0.0273, 0.1472, 0.6461], ["P", "4e", 0.2454, 0.2273, 0.1376], ["P", "4e", 0.2526, 0.0021, 0.684], ["P", "4e", 0.2792, 0.0822, 0.859], ["P", "4e", 0.3796, 0.7079, 0.7287], ["P", "4e", 0.3888, 0.6758, 0.5485], ["P", "4e", 0.4266, 0.5516, 0.8186]], "relaxed_in": "r²SCAN", "starting_structure": "a calculated one from the Materials Project"}, "values": {"host_band_gap_eV": 2.76, "stable_charges": [1, -1], "further_charges_may_be_stable": true, "transition_levels": [{"charges": "+1/-1", "above_valence_band_eV": 0.96, "below_conduction_band_eV": 1.8}]}, "ground_state": {"method": "r²SCAN", "program": "our DFT code", "energy_above_hull_meV_per_atom": 3, "magnetic_order": "none"}, "notes_on_the_results": {"notes": ["Charges from +1 to −1 were calculated, in a supercell of 68 atoms whose images lie 11.8 Å apart. There, at one mean-value k-point, away from Γ, VASP relaxed ten defect structures with PBEsol, and then, with r²SCAN, the best at each charge that the defect held. A relaxation stops, often at its first step in the second functional, once it is predicted to gain under 4 meV more in the first or 8 meV in the second, and that gain is counted. One that runs out of steps may have up to 50 meV left. The size correction (after Kumagai and Oba) uses a static permittivity of 12.0 to 15.0 by axis. Of three sites it is on the one that is lowest at a charge of −1, by 0.10 and 0.74 eV in PBEsol. Its other charges were started only there, and on another site its levels may differ. Of the seven sites that P has, only three were calculated.", "VASP then ran DD-RSH-CAM on three of the defect's structures and on the perfect cell, with the atoms held. Those are the states that were stable in r²SCAN or might become so, and the hybrid hasn't tested any other charge. The valence-band top is the perfect cell's highest level, moved by r²SCAN's step from its k-point to the true top, and the gap of 2.8 eV is DD-RSH-CAM's by our DFT code. DD-RSH-CAM's share of exact exchange falls from 100% at short range to 14% at long range, which is the inverse of the crystal's electronic permittivity, and is half way between at 0.4 Å.", "As the Fermi level rises through the gap, the defect's charge goes from +1 to −1. (+1/−1) lies 0.96 eV above the valence-band top and 1.80 eV below the conduction-band bottom. It takes more than one electron at once, but there the charge 0 lies 0.08 eV higher, so near that a negative U isn't shown.", "Counting from the valence-band top, the study from r²SCAN's energies, in HSE06's gap of 2.5 eV, has (+1/−1) at 0.81 eV. That puts (+1/−1) 1.73 eV below HSE06's conduction-band bottom.", "At a charge of −1, it has 3 P at 2.29 Å, where P had 3 P at 2.20 Å. At a charge of +1, it has 3 P at 2.23 to 2.33 Å, where P had 3 P at 2.20 Å, and lies 0.6 Å off the site, and one P atom has moved 0.7 Å towards the defect's site."]}, "run_times": {"this_property": ["Our DFT code, r²SCAN DFPT permittivity and Born charges with their ground state (34 atoms, 24 k-points, further k-points of its own for the field's response): 2.6 min on 16 vCPUs (AMD EPYC).", "Our DFT code, RPA@r²SCAN dielectric matrix at one q-point with its ground state (34 atoms, 2 k-points, 3,382 empty bands, 100 eV screening cutoff): 5.5 min on 16 vCPUs (AMD EPYC).", "Our DFT code, DD-RSH-CAM single point (34 atoms, 12 k-points): 3.0 min on 32 vCPUs (AMD EPYC).", "Our DFT code, DD-RSH-CAM's screened stand-in single point with band energies (34 atoms, 12 k-points, bands at 6 k-points): 6.6 min on 32 vCPUs (AMD EPYC).", "Our DFT code, r²SCAN single point (34 atoms, 12 k-points): 18 s on 4 vCPUs (AMD EPYC).", "Our DFT code, HSE06 single point with band energies (34 atoms, 12 k-points, bands at 6 k-points): 5.8 min on 32 vCPUs (AMD EPYC).", "Our DFT code, r²SCAN single point with band energies (34 atoms, 45 k-points, bands at 4 k-points): 15 s on 16 vCPUs (AMD EPYC).", "Our DFT code, r²SCAN DFPT Γ-point phonons, permittivity and Born charges with their ground state (34 atoms, 24 k-points, further k-points of its own for the field's response): 5.3 min on 16 vCPUs (Intel Xeon).", "pydefect, finite-size charge corrections, 11 runs: 2 to 3 s each on 4 vCPUs (AMD EPYC), summing to 26 s.", "Its runs, timed or not, include those on the perfect crystal, and the semilocal search for the defect's structures."]}}